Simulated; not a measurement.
{"formula": "RhSbSe", "space_group": "P2_13", "property": "Bader charges", "method": {"name": "r²SCAN, with Bader's analysis of the density", "program": "our DFT code", "known_error": "In our tests on over 100 crystals, our DFT code's and VASP's mean charges of an element differed by 0.01 e in the median, and by about 0.3 e at most, in perchlorates, where our DFT code's match a calculation with all the electrons."}, "notes": ["A Bader charge is not an oxidation state: in a salt it's usually smaller, and in an alloy it also counts how the atoms share the space.", "Our own script averages the atoms' charges, and gives any maximum of the density on a bond between two like atoms of a non-metal or metalloid to those atoms.", "The values leave out spin–orbit coupling."], "caution": "The crystal's structure or ground state is in some doubt; see the notes after the results.", "structure": {"cell": {"a": 6.224}, "sites": [["Rh", "4a", 0.2539, 0.2539, 0.2539], ["Sb", "4a", 0.6271, 0.6271, 0.6271], ["Se", "4a", 0.8713, 0.8713, 0.8713]], "relaxed_in": "r²SCAN", "starting_structure": "a calculated one from the Materials Project"}, "values": {"mean_charges_e": {"Rh": -0.19, "Sb": 0.66, "Se": -0.47}, "mean_basin_volumes_Å3": {"Rh": 17.7, "Sb": 21.1, "Se": 21.5}}, "ground_state": {"method": "r²SCAN", "program": "our DFT code", "energy_above_hull_meV_per_atom": 0, "magnetic_order": "none"}, "notes_on_the_results": {"notes": ["The remaining notes are on the crystal's structure and ground state.", "Without spin–orbit coupling, a narrow gap in r²SCAN of a compound of Sb, Te, Hg or Tl can be too wide as well as too narrow."]}, "run_times": {"this_property": ["Our DFT code, r²SCAN single point with Bader charges (12 atoms, 250 k-points): 25 s on 4 vCPUs (AMD EPYC)."]}}